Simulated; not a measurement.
{"property": "formation energy and charge levels of a defect in a 2D semiconductor or insulator", "host": "monolayer GaSe (GaSe type)", "formula": "GaSe", "defect": "a vacancy on a site of Ga beside a vacancy on a site of Se", "symbol": "v_Ga–v_Se", "series": ["Atoms on a site of Ga, beside a vacancy on a site of Se, in monolayer GaSe, with what is put in changing", "Monolayers with a vacancy on the site of a cation beside a vacancy on the site of an anion, with the host changing"], "method": "Plane-wave PAW DFT in our DFT code, on a free-standing monolayer that repeats only in its plane, with no symmetry and no vibrations. r²SCAN+rVV10 made 74 rough relaxations in a cell of 48 sites at one k-point, from different sites, remade bonds, random moves and net spins, and from the lowest neutral shapes among 120 relaxations in a learned potential. The search had no starts from the learned potential PET-MAD. In 3,051 other cases its starts gave a neutral form over 0.1 eV (4% of a typical gap) below the other first starts' in 1.0%, and such a form of another defect in 2.4%. That test covered only neutral states. r²SCAN+rVV10 relaxed the lowest few at each charge in the main cell of 144 sites at Γ, and HSE06, which has no dispersion here, relaxed the lowest few of those, and each charge's shape at the next. r²SCAN+rVV10 also tried HSE06's lowest. rev-vdW-DF2 relaxed only r²SCAN+rVV10's lowest, or failing that HSE06's. Each of these three functionals has its own lattice, which is held. Forces were brought under 0.025 eV/Å. The charges from −2 to +2 were tried. The screened hybrid is a single point on HSE06's structure. It is r²SCAN with a share of exact exchange that follows the sheet's calculated screening, from 13% at short range to 100% at long range. Spin–orbit coupling is only in the values that name it, which are single points with any moment along the normal. Each listed charge's lowest state in the main cell was tested by our DFT code's search for lower electronic states. A charged cell is corrected to a lone defect by our own form of the dielectric-slab correction (after Komsa and others, Phys. Rev. X 4, 031044), with r²SCAN+rVV10's static polarisabilities and the far atoms' potentials.", "lab_check_and_known_error": "This kind missed its lab check for levels, sites and ionisation energies, and passed it for the type of doping. The levels were measured by tunnelling in Mo and W dichalcogenides on substrates, while these sheets are free, and are themselves uncertain by 0.1 to 0.35 eV. With spin–orbit shifts added, HSE06's one-electron levels missed 21 measured depths by 0.30 eV on average (14% of the gap, against a mark of 10%), mostly by being shallower, and ordered 87% of clearly different pairs rightly. Its charge transition levels missed 12 by 0.29 eV (15%), the screened hybrid's by 0.27 (14%), and both ordered only 55% rightly. HSE06 had the measured type of doping in 24 of 26 cases, and the site, shape or spin in 10 of 14, some of them measured on thicker crystals, and two hosts' ionisation energies missed by 3% on average. Before doubtful measurements were set aside those were 25 of 29, 10 of 15 and, for three hosts, 6%. No formation energy was checked against a measurement. In r²SCAN+rVV10, and mostly in Mo and W dichalcogenides, a cell about twice as large moved formation energies and levels by 0.02 eV on average (under 1% of the mean energy or gap), though a shallow carrier's can move by 0.2. In that functional VASP repeated 49 formation energies to 0.02 eV on average (0.7% of their mean size), and 99 levels to under 0.01 eV (0.3% of the gap). In 59 cases from across this kind, a search with three times the starts found an HSE06 state that was over 0.1 eV lower (4% of a typical gap) at 10 of 195 charges, by up to 0.85 eV, though at none in a Mo or W dichalcogenide.", "definitions": "A defect counts as named while its guests stay near their sites and no other atom leaves its own by most of a bond. Other defects of the same atoms, such as swaps, weren't searched in full. Charge transition levels are thermodynamic, between the lowest shapes and spins found at each charge, and include the weakly screened energy of charging a sheet in vacuum. Of the band gaps, only the screened hybrid's and G₀W₀'s have that energy too, so a level just beyond another method's edge (a negative depth) can be inside a free sheet's gap. The screened hybrid's depths can be a few tenths of an eV too large, as its gap is mostly wider than G₀W₀'s and lacks spin–orbit coupling. A substrate or a dielectric would narrow the gap, and make donors and acceptors shallower. A carrier spreads over the cell if its mean weight on the outer half of the atoms is over 60% of that on all. A charge that is only such a carrier isn't counted, and a method that doesn't hold a charge has no value for its levels. A defect that is positive at mid-gap acts as a donor, and one that is negative as an acceptor, while a neutral one may still be a deep trap. There two charges are given where a level lies within 0.1 eV, and a neutral defect's spread carrier counts as given up. The screening length is 2π times the in-plane polarisability. One-electron levels are Kohn–Sham eigenvalues above that method's valence band, aligned by the far atoms with no charge correction. They're among the ten bands on either side of the last filled one, less those that spread over the cell. Without spin or spin–orbit coupling each holds two electrons. HSE06's solid reservoirs have r²SCAN+rVV10's cells, which are scaled to its own minimum unless they hold layers, chains or molecules. In a limit that is rich in one of the host's elements, the monolayer sets the other's, and no further compound is considered. A method in which the monolayer is unstable against its elements has no such limits. Heights count from the bent sheet, and nearest atoms are in Å from the defect's middle, with z along the normal. Moments are Hirshfeld's. A small v is a vacancy.", "notes": ["v_Ga–v_Se(-2) ended with another shape in rev-vdW-DF2 than it started with.", "In HSE06 the level to the charge +2 lies well inside the valence band, and isn't listed."], "host_values": {"lattice_constants_Å": {"HSE06": [3.776], "r²SCAN+rVV10": [3.751], "rev-vdW-DF2": [3.793]}, "bonds_in_HSE06_Å": {"Ga–Ga": [2.46], "Ga–Se": [2.47]}, "band_gap_eV": {"HSE06": 2.85, "screened hybrid": 3.74, "r²SCAN+rVV10": 2.59, "rev-vdW-DF2": 1.86, "r²SCAN+rVV10 with spin–orbit coupling": 2.57, "G₀W₀ from r²SCAN, on HSE06's structure": 3.68}, "valence_band_from_the_vacuum_eV": {"HSE06": -6.31, "screened hybrid": -6.79, "r²SCAN+rVV10": -6.08, "rev-vdW-DF2": -6.02, "r²SCAN+rVV10 with spin–orbit coupling": -6.06}, "static_screening_length_in_r²SCAN+rVV10_Å": 37.5, "carriers_trapped_by_the_perfect_sheet": {"about": "In the same cells and methods, the sheet with no defect was searched for a pair of holes or of electrons that traps itself, from joined atoms and broken bonds, and in HSE06 for a single carrier, from a few distortions. A positive depth means that they are lower trapped than in the band, and a negative one that the state is metastable. No barrier to trapping was calculated, and none of this was checked against a measurement.", "states": [{"carriers": "two electrons", "structure_in_HSE06": "One Ga lies 0.44 Å inwards and 0.91 Å sideways from a site of Ga, with 2 Ga at 2.42 and 2.65 Å and 2 Se at 2.49 Å. From it, that site's other neighbours are 1 Se at 3.48 Å. One Ga lies 0.45 Å inwards and 0.92 Å sideways from a site of Ga, with 2 Ga at 2.42 and 2.65 Å and 2 Se at 2.48 and 2.50 Å. From it, that site's other neighbours are 1 Se at 3.50 Å. Those two sites are 4.51 Å apart.", "transition": "(0/-2)", "below_the_conduction_band_eV": {"HSE06": -0.55, "screened hybrid": -0.11, "r²SCAN+rVV10": -0.57}}, {"carriers": "a hole", "structure_in_HSE06": "No bond is made or broken. The largest moment is 0.08 μB, on Se.", "transition": "(+1/0)", "above_the_valence_band_eV": {"HSE06": -0.27, "screened hybrid": 0.17}}, {"carriers": "two holes", "structure_in_HSE06": "Of the host's atoms, these have drawn apart: Ga–Ga from 2.46 to 4.26 Å.", "transition": "(+2/0)", "above_the_valence_band_eV": {"HSE06": -0.57, "screened hybrid": -0.21, "r²SCAN+rVV10": -0.91}}]}, "formation_energy_eV_per_formula_unit": {"HSE06": -1.42, "r²SCAN+rVV10": -1.26, "rev-vdW-DF2": -1.06}}, "formation_energy_when_neutral_eV": {"from solid Ga (Cmce) and solid Se (P3_121)": {"HSE06": 4.59, "r²SCAN+rVV10": 4.54, "rev-vdW-DF2": 3.97}, "Ga-rich": {"HSE06": 3.17, "r²SCAN+rVV10": 3.28, "rev-vdW-DF2": 2.91}, "Se-rich": {"HSE06": 3.17, "r²SCAN+rVV10": 3.28, "rev-vdW-DF2": 2.91}}, "energy_to_part_it_into_its_two_neutral_defects_eV": {"HSE06": 1.57, "r²SCAN+rVV10": 1.33, "rev-vdW-DF2": 1.12}, "charge_with_the_Fermi_level_at_mid_gap": {"HSE06": "-1", "screened hybrid": "-1", "r²SCAN+rVV10": "-1", "rev-vdW-DF2": "0 or -1"}, "charges_stable_within_the_gap": {"HSE06": [1, 0, -1], "screened hybrid": [1, 0, -1, -2]}, "charge_transition_levels": [{"transition": "(+1/0)", "from_the_vacuum_eV": {"HSE06": -5.12, "screened hybrid": -5.23, "r²SCAN+rVV10": -5.29, "rev-vdW-DF2": -5.35, "r²SCAN+rVV10 with spin–orbit coupling": -5.29}, "above_the_valence_band_eV": {"HSE06": 1.19, "screened hybrid": 1.56, "r²SCAN+rVV10": 0.79, "rev-vdW-DF2": 0.67, "r²SCAN+rVV10 with spin–orbit coupling": 0.77}, "below_the_conduction_band_eV": {"HSE06": 1.66, "screened hybrid": 2.18, "r²SCAN+rVV10": 1.8, "rev-vdW-DF2": 1.2, "r²SCAN+rVV10 with spin–orbit coupling": 1.8}}, {"transition": "(0/-1)", "from_the_vacuum_eV": {"HSE06": -5.04, "screened hybrid": -5.07, "r²SCAN+rVV10": -5.09, "rev-vdW-DF2": -5.18, "r²SCAN+rVV10 with spin–orbit coupling": -5.08}, "above_the_valence_band_eV": {"HSE06": 1.27, "screened hybrid": 1.72, "r²SCAN+rVV10": 1.0, "rev-vdW-DF2": 0.84, "r²SCAN+rVV10 with spin–orbit coupling": 0.97}, "below_the_conduction_band_eV": {"HSE06": 1.58, "screened hybrid": 2.02, "r²SCAN+rVV10": 1.6, "rev-vdW-DF2": 1.02, "r²SCAN+rVV10 with spin–orbit coupling": 1.6}}, {"transition": "(-1/-2)", "from_the_vacuum_eV": {"HSE06": -3.2, "screened hybrid": -3.33, "r²SCAN+rVV10": -3.22, "rev-vdW-DF2": -3.37, "r²SCAN+rVV10 with spin–orbit coupling": -3.22}, "above_the_valence_band_eV": {"HSE06": 3.11, "screened hybrid": 3.46, "r²SCAN+rVV10": 2.86, "rev-vdW-DF2": 2.64, "r²SCAN+rVV10 with spin–orbit coupling": 2.83}, "below_the_conduction_band_eV": {"HSE06": -0.27, "screened hybrid": 0.28, "r²SCAN+rVV10": -0.27, "rev-vdW-DF2": -0.78, "r²SCAN+rVV10 with spin–orbit coupling": -0.26}}], "agreement_of_the_methods": "HSE06, r²SCAN+rVV10 and rev-vdW-DF2 agree on the sign of the formation energy from the elements, and span 0.62 eV, or 14% of the largest. HSE06, screened hybrid, r²SCAN+rVV10 and rev-vdW-DF2 agree on its charge at mid-gap, though a level lies close to there. From the vacuum, the 4 functionals' (+1/0) levels span 0.23 eV, or 8% of HSE06's gap. From the vacuum, the 4 functionals' (0/-1) levels span 0.14 eV, or 5% of HSE06's gap. From the vacuum, the 4 functionals' (-1/-2) levels span 0.17 eV, or 6% of HSE06's gap.", "states": [{"charge": 1, "method": "HSE06", "net_spin_μB": 0, "structure": "One Se lies 1.03 Å inwards and 0.62 Å sideways from a site of Se, with 3 Ga at 2.50 (×2) and 2.58 Å. A site of Ga is empty, and around it Ga–Se is 4.14 Å, against 4.22 Å in the perfect sheet. A site of Se is empty, and around it Ga–Ga is 4.78 Å, against 3.78 Å in the perfect sheet. The sheet bends by 0.3 Å across the cell.", "Bader_charges_e": ["Se -0.73"], "one_electron_levels_in_the_gap_eV": {"HSE06": ["0.21: filled, 73% on Se, 27% on Ga", "2.01: empty, 71% on Ga, 29% on Se", "2.50: empty, 70% on Ga, 30% on Se", "2.80: empty, 53% on Se, 47% on Ga"], "r²SCAN+rVV10 with spin–orbit coupling": ["0.25 (×2): filled", "1.53 (×2): empty", "2.05 (×2): empty", "2.33 (×2): empty"]}, "charge_correction_eV": 0.7, "nearest_atoms": ["Se -0.57 -0.82 1.31", "Ga 0.45 -0.38 -0.93", "Se 2.70 -1.17 2.46", "Ga -2.91 -0.04 0.86", "Ga -0.96 -3.35 0.95", "Ga 3.17 3.37 1.27", "Ga -1.60 3.48 1.02", "Se -2.87 -4.31 2.22", "Se -4.68 -1.15 2.18", "Se 0.76 -4.39 2.35", "Se 0.73 1.91 -1.91", "Se -2.98 2.01 2.29", "Ga 2.76 -3.30 1.38", "Se 2.53 -1.15 -1.96", "Se -1.09 5.34 2.42", "Ga 4.59 -0.18 1.47", "Se 2.70 5.39 2.50"], "next_states_found": [{"higher_by_eV": {"HSE06": 0.14}, "net_spin_μB": 0, "structure": "A site of Ga is empty, and around it Ga–Se is 2.69 Å, against 4.22 Å in the perfect sheet and Se–Se is 3.24 Å, against 3.78 Å in the perfect sheet. A site of Se is empty, and around it Ga–Ga is 4.89 Å, against 3.78 Å in the perfect sheet. The two sites are 2.46 Å apart. Of the host's atoms, these have drawn together: Ga–Se from 4.22 to 2.69 Å (×2). The sheet bends by 0.1 Å across the cell."}]}, {"charge": 0, "method": "HSE06", "net_spin_μB": 1, "structure": "One Se lies 1.09 Å inwards and 0.68 Å sideways from a site of Se, with 3 Ga at 2.51 (×2) and 2.58 Å. A site of Ga is empty, and around it Ga–Se is 4.29 Å, against 4.22 Å in the perfect sheet. A site of Se is empty, and around it Ga–Ga is 3.59 Å, against 3.78 Å in the perfect sheet. The sheet bends by 0.3 Å across the cell.", "largest_moments_μB": ["Ga 0.29", "Ga 0.24", "Ga 0.07", "Ga 0.06"], "Bader_charges_e": ["Se -0.73"], "one_electron_levels_in_the_gap_eV": {"HSE06": ["0.06: up, filled, 65% on Se, 35% on Ga", "0.25: up, filled, 75% on Se, 25% on Ga", "0.72: up, filled, 68% on Ga, 32% on Se", "2.48: up, empty, 66% on Ga, 34% on Se", "0.06: down, filled, 65% on Se, 35% on Ga", "0.26: down, filled, 76% on Se, 24% on Ga", "1.73: down, empty, 71% on Ga, 29% on Se", "2.84: down, empty, 50% on Ga, 50% on Se"], "r²SCAN+rVV10 with spin–orbit coupling": ["0.06 (×2): filled", "0.31 (×2): filled", "0.52: filled", "1.27: empty", "2.07: empty", "2.38 (×2): empty", "2.43: empty"]}, "nearest_atoms": ["Se -0.52 -0.81 1.21", "Ga 0.44 -0.35 -1.07", "Ga 2.62 3.25 1.28", "Ga -0.97 3.28 1.16", "Ga -2.87 -0.02 0.85", "Se 2.68 -1.22 2.49", "Ga -0.96 -3.33 0.90", "Se -4.66 -1.14 2.17", "Se -2.87 -4.30 2.18", "Se -2.83 2.03 2.23", "Se 4.44 2.11 2.49", "Se 0.73 -4.41 2.31", "Ga 4.51 -0.17 1.45", "Ga 2.74 -3.31 1.36", "Se -1.08 5.37 2.42", "Se 2.65 5.39 2.46"], "next_states_found": [{"higher_by_eV": {"HSE06": 0.25}, "net_spin_μB": 1, "structure": "A site of Ga is empty, and around it Ga–Se is 2.71 and 2.76 Å, against 4.22 Å in the perfect sheet and Se–Se is 3.18 Å, against 3.78 Å in the perfect sheet. A site of Se is empty, and around it Ga–Ga is 3.72 Å, against 3.78 Å in the perfect sheet. The two sites are 2.46 Å apart. Of the host's atoms, these have drawn together: Ga–Se from 4.22 to 2.71 Å and Ga–Se from 4.22 to 2.76 Å. The sheet bends by 0.2 Å across the cell."}]}, {"charge": -1, "method": "HSE06", "net_spin_μB": 0, "structure": "One Se lies 1.13 Å inwards and 0.71 Å sideways from a site of Se, with 3 Ga at 2.51, 2.54 and 2.56 Å. A site of Ga is empty, and around it Ga–Se is 4.39 Å, against 4.22 Å in the perfect sheet. A site of Se is empty, and around it Ga–Ga is 2.71 Å, against 3.78 Å in the perfect sheet. Of the host's atoms, these have drawn together: Ga–Ga from 3.78 to 2.71 Å. The sheet bends by 0.3 Å across the cell.", "Bader_charges_e": ["Se -0.74"], "one_electron_levels_in_the_gap_eV": {"HSE06": ["0.16: filled, 65% on Se, 35% on Ga", "0.31: filled, 76% on Se, 24% on Ga", "0.55: filled, 58% on Ga, 42% on Se"], "r²SCAN+rVV10 with spin–orbit coupling": ["0.16 (×2): filled", "0.38 (×2): filled", "0.48 (×2): filled", "2.47 (×2): empty", "2.51 (×2): empty"]}, "charge_correction_eV": 0.72, "nearest_atoms": ["Se -0.49 -0.82 1.17", "Ga 2.14 3.17 1.35", "Ga -0.57 3.19 1.27", "Ga 0.44 -0.31 -1.14", "Ga -2.83 0.01 0.85", "Ga -0.96 -3.32 0.88", "Se 2.67 -1.26 2.52", "Se 4.27 2.12 2.45", "Se -2.70 2.04 2.22", "Se -4.64 -1.13 2.16", "Se -2.86 -4.30 2.17", "Ga 4.45 -0.13 1.45", "Se 0.72 -4.42 2.29", "Ga 2.73 -3.32 1.35", "Se 2.61 5.39 2.43", "Se -1.06 5.38 2.40"], "next_states_found": [{"higher_by_eV": {"HSE06": 0.35}, "net_spin_μB": 0, "structure": "A site of Ga is empty, and around it Ga–Se is 4.77 and 4.79 Å, against 4.22 Å in the perfect sheet and Se–Se is 3.49 Å, against 3.78 Å in the perfect sheet. A site of Se is empty, and around it Ga–Ga is 2.69 Å, against 3.78 Å in the perfect sheet. The two sites are 2.46 Å apart. Of the host's atoms, these have drawn together: Ga–Ga from 3.78 to 2.69 Å."}]}, {"charge": -2, "method": "HSE06", "net_spin_μB": 1, "structure": "A site of Ga is empty, and around it Ga–Se is 4.19 Å, against 4.22 Å in the perfect sheet and Se–Se is 3.57 Å, against 3.78 Å in the perfect sheet. A site of Se is empty, and around it Ga–Ga is 2.68 Å, against 3.78 Å in the perfect sheet. The two sites are 2.46 Å apart. Of the host's atoms, these have drawn together: Ga–Ga from 3.78 to 2.68 Å.", "largest_moments_μB": ["Ga 0.46", "Se 0.15", "Se 0.12", "Se 0.12"], "one_electron_levels_in_the_gap_eV": {"HSE06": ["0.13: up, filled, 61% on Se, 39% on Ga", "0.21: up, filled, 67% on Se, 33% on Ga", "0.47: up, filled, 84% on Se, 16% on Ga", "0.58: up, filled, 59% on Ga, 41% on Se", "1.01: up, filled, 54% on Se, 46% on Ga", "0.22 (×2): down, filled, 66% on Se, 34% on Ga", "0.51: down, filled, 84% on Se, 16% on Ga", "0.61: down, filled, 61% on Ga, 39% on Se", "2.40: down, empty, 52% on Ga, 48% on Se"], "r²SCAN+rVV10 with spin–orbit coupling": ["0.12: filled", "0.20: filled", "0.24 (×2): filled", "0.55 (×3): filled", "0.59: filled", "1.00: filled", "1.94: empty"]}, "charge_correction_eV": 2.93, "nearest_atoms": ["Ga 1.34 2.11 1.18", "Ga -1.34 2.11 1.18", "Se -1.78 -2.14 2.31", "Se 1.79 -2.15 2.33", "Ga 0.00 -1.02 -1.29", "Se 3.47 1.11 2.28", "Se -3.47 1.11 2.28", "Ga 3.62 -1.13 1.25", "Ga -3.62 -1.13 1.25", "Ga 1.87 -4.26 1.28", "Ga -1.87 -4.26 1.27", "Se -1.82 4.34 2.31", "Se 1.82 4.34 2.31"], "next_states_found": [{"higher_by_eV": {"HSE06": 0.45}, "net_spin_μB": 1, "structure": "One Se lies 1.12 Å inwards and 0.68 Å sideways from a site of Se, with 3 Ga at 2.51 and 2.54 (×2) Å. A site of Ga is empty, and around it Ga–Se is 4.43 Å, against 4.22 Å in the perfect sheet. A site of Se is empty, and around it Ga–Ga is 2.75 Å, against 3.78 Å in the perfect sheet. Of the host's atoms, these have drawn together: Ga–Ga from 3.78 to 2.75 Å. The sheet bends by 0.4 Å across the cell."}]}], "lowest_neutral_shapes_of_the_search": [{"method": "r²SCAN+rVV10, roughly, in the small cell", "above_the_lowest_eV": 0.0, "net_spin_μB": 1, "structure": "One Se lies 1.06 Å inwards and 0.69 Å sideways from a site of Se, with 3 Ga at 2.50, 2.52 and 2.56 Å. A site of Ga is empty, and around it Ga–Se is 4.19 Å, against 4.19 Å in the perfect sheet. A site of Se is empty, and around it Ga–Ga is 3.56 Å, against 3.75 Å in the perfect sheet. The sheet bends by 0.2 Å across the cell."}, {"method": "r²SCAN+rVV10, roughly, in the small cell", "above_the_lowest_eV": 0.19, "net_spin_μB": 1, "structure": "A site of Ga is empty, and around it Ga–Se is 2.70 and 2.84 Å, against 4.19 Å in the perfect sheet and Se–Se is 3.21 Å, against 3.75 Å in the perfect sheet. A site of Se is empty, and around it Ga–Ga is 3.67 Å, against 3.75 Å in the perfect sheet. The two sites are 2.45 Å apart. Of the host's atoms, these have drawn together: Ga–Se from 4.19 to 2.70 Å."}, {"method": "r²SCAN+rVV10, roughly, in the small cell", "above_the_lowest_eV": 0.41, "net_spin_μB": 1, "structure": "A site of Ga is empty, and around it Ga–Se is 3.33 and 3.36 Å, against 4.19 Å in the perfect sheet and Se–Se is 3.46 Å, against 3.75 Å in the perfect sheet. A site of Se is empty, and around it Ga–Ga is 4.54 Å, against 3.75 Å in the perfect sheet. The two sites are 2.45 Å apart."}], "run_times": ["r²SCAN+rVV10 single point in our DFT code (48 atoms): 17 s on 4 vCPUs (AMD EPYC).", "r²SCAN+rVV10 rough relaxations of the search, up to eight in turn, in our DFT code, 16 runs (46 atoms): 86 to 1,347 s each on 4 vCPUs (AMD EPYC 9755).", "relaxations with a learned potential, and not DFT (46 atoms): 8 s on one shared H100.", "r²SCAN+rVV10 single point in our DFT code, 7 runs (142 to 144 atoms): 64 to 297 s each on 16 vCPUs (AMD EPYC, AMD EPYC 9755).", "r²SCAN+rVV10 relaxation in our DFT code, 10 runs (142 atoms): 156 to 805 s each on 16 vCPUs (AMD EPYC 9755, Intel Xeon 6975P-C).", "HSE06 single point in our DFT code (144 atoms): 14 s on one H200.", "HSE06 relaxation in our DFT code, 14 runs (142 atoms): 13 to 31 s each on one H100.", "HSE06 search for a lower electronic state in our DFT code, 5 runs (142 atoms): 41 to 56 s each on one H100.", "r²SCAN+rVV10 search for a lower electronic state in our DFT code, 6 runs (142 atoms): 351 to 723 s each on 16 vCPUs (AMD EPYC 9755, Intel Xeon 6975P-C).", "screened hybrid single point in our DFT code (144 atoms): 48 s on one H200.", "screened hybrid single point with a search for a lower electronic state in our DFT code, 5 runs (142 atoms): 65 to 153 s each on one H100.", "rev-vdW-DF2 single point in our DFT code (144 atoms): 47 s on 16 vCPUs (AMD EPYC).", "rev-vdW-DF2 relaxation with a search for a lower electronic state in our DFT code, 5 runs (142 atoms): 191 to 756 s each on 16 vCPUs (AMD EPYC 9755).", "r²SCAN+rVV10 spin–orbit single point in our DFT code (144 atoms): 16 s on one H200.", "r²SCAN+rVV10 spin–orbit single point with a search for a lower electronic state in our DFT code, 5 runs (142 atoms): 17 to 47 s each on one H100."]}